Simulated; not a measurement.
{"formula": "BaGeOF4", "space_group": "Pbcm", "property": "relaxed structure and formation energy", "method": {"name": "r²SCAN", "program": "dft", "known_error": "On oxides and halides in our tests, it missed measured formation enthalpies by 0.07 eV per atom and volumes by 1% on average. Its competing phases and elements may have used one too. Put on one zero, their energies agreed within 0.13 meV per atom in nine of ten, but about one magnetic run in fifty ended in another state."}, "notes": ["A learned potential took the relaxation's first steps, and DFT finished it. No distortion of lower symmetry was looked for, except any that an order of spins or orbitals brings, so the crystal may be unstable against one.", "The hull is built from a list of measured and predicted phases of these elements, in the same method. Most of those were relaxed by a learned potential and then loosely by DFT, which in a few left the potential's cell as it was.", "A label such as F1 counts that element's sites, in the structure's order.", "The formation energy is relative to bcc Ba, diamond Ge, O₂ molecules and F₂ molecules.", "Our list of phases has no other structure of this formula, so none was compared.", "The gap of a halide in r²SCAN is typically 25 to 35% too narrow, by our tests."], "structure": {"cell": {"a": 5.304, "b": 13.34, "c": 5.34}, "sites": [["Ba", "4d", 0.2362, 0.1008, 0.25], ["Ge", "4d", 0.1994, 0.8234, 0.25], ["O", "4c", 0.941, 0.25, 0], ["F", "4d", 0.0809, 0.4093, 0.25], ["F", "4d", 0.4902, 0.2689, 0.25], ["F", "8e", 0.321, 0.5837, 0.517]], "relaxed_in": "r²SCAN", "before_relaxation": {"source": "a guess, made by putting other elements into another crystal's structure, and relaxing or resizing it with learned potentials", "space_group": "Pbcm", "cell": {"a": 5.263, "b": 13.379, "c": 5.352}, "sites": [["Ba", "4d", 0.2321, 0.0992, 0.25], ["Ge", "4d", 0.1974, 0.8222, 0.25], ["O", "4c", 0.9467, 0.25, 0], ["F", "4d", 0.0838, 0.4098, 0.25], ["F", "4d", 0.4924, 0.266, 0.25], ["F", "8e", 0.3214, 0.5854, 0.5172]]}}, "values": {"formation_energy_eV_per_atom": -3.228, "energy_above_hull_meV_per_atom": 0, "cohesive_energy_eV_per_atom": 4.98, "band_gap_eV": 5.06, "gap_is_direct": true, "least_direct_gap_eV": 5.06, "density_g_per_cm3": 5.31, "volume_Å3_per_atom": 13.49, "magnetic_order": "none", "dimensions_of_bonding": 3, "is_polar": false, "nearest_neighbours_Å": {"Ge–F": 1.8, "Ge–O": 1.81, "Ba–F": 2.62}, "neighbours": {"Ba": "10 F at 2.62 to 3.29 Å and 2 O at 2.86 Å [2 more F at 3.46 Å]", "Ge": "4 F (1 at 1.80, 2 at 1.87 and 1 at 1.88 Å) and 2 O at 1.81 Å [GeF₄O₂ octahedron, angles 82 to 99°]", "O": "2 Ge at 1.81 Å (132° apart) and 2 Ba at 2.86 Å", "F1": "1 Ge at 1.88 Å and 3 Ba (2 at 2.80 and 1 at 3.06 Å)", "F2": "1 Ge at 1.80 Å and 1 Ba at 2.62 Å", "F3": "1 Ge at 1.87 Å and 3 Ba (1 at 2.76, 1 at 2.80 and 1 at 3.29 Å)"}, "shortest_distances_of_other_pairs_Å": {"Ge–Ge": 3.31, "Ba–Ge": 3.67}, "lowest_mixture_of_other_formulas": [{"formula": "BaGeF6", "space_group": "R-3m", "share_of_atoms": 0.571, "formation_energy_eV_per_atom": -3.37, "structure_is_from": "the Materials Project"}, {"formula": "BaF2", "space_group": "Fm-3m", "share_of_atoms": 0.214, "formation_energy_eV_per_atom": -4.183, "structure_is_from": "the Materials Project"}, {"formula": "GeO2", "space_group": "P4_2/mnm", "share_of_atoms": 0.214, "formation_energy_eV_per_atom": -1.818, "structure_is_from": "the Materials Project"}], "energy_above_that_mixture_meV_per_atom": -16}, "notes_on_the_results": {"notes": ["Through its 2 O and 10 F, Ba shares faces with 2 Ba and 3 Ge, edges with 4 Ba and 1 Ge, and corners with 4 Ba and 3 Ge. Through its 2 O and 4 F, Ge shares faces with 3 Ba, an edge with 1 Ba, and corners with 3 Ba and 2 Ge (Ge–O–Ge 132°).", "The relaxed crystal is itself among the listed phases, one built by analogy with a form of BaTiOF₄.", "No moments survive from a start with parallel spins.", "The band gap is direct, at Γ."]}, "run_times": {"relaxation_and_ground_state": ["The learned potential PET-MAD, first guess at the structure, which DFT may not use (28 atoms): 15 s on 4 vCPUs (AMD EPYC).", "r²SCAN single point (28 atoms, 36 k-points, spin-polarised): 31 s on 4 vCPUs (AMD EPYC).", "r²SCAN single point (28 atoms, 100 k-points): 14 s on 16 vCPUs (AMD EPYC).", "r²SCAN relaxation (28 atoms, 36 k-points, 6 steps): 11 s on 16 vCPUs (AMD EPYC).", "r²SCAN single point with band energies, 2 runs (28 atoms, 36 k-points): 12 s (bands at 38 k-points) and 12 s (bands at 16 k-points) on 16 vCPUs (AMD EPYC).", "Together these used 16 vCPU-minutes."]}}